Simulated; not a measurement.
{"formula": "Zn7Al2", "space_group": "P-31m", "property": "orbital make-up of the electronic states", "method": {"name": "r²SCAN, with Löwdin's projections of the states", "program": "our DFT code", "known_error": "In our tests on 61 crystals, our DFT code and VASP agreed within 0.05 eV on a centre and 1 point on a share nine times in ten, but another choice of orbitals often changes a share by 10 to 60% of itself, and typically moves a centre by 0.1 eV, or by 0.3 for an early metal's d and 0.7 for a metal's p."}, "notes": ["Our DFT code projects the states on free atoms' orbitals, made orthogonal by Löwdin's method, and our own script averages over energy, so counts and shares are approximate.", "A shell's centre is the mean energy of the middle 80% of its filled states, over all its element's atoms, and its marks are the means around their 10% and 90% points. Its count includes its share of the bonds, so a formally empty shell has one too.", "In our tests against measurement (in arXiv:1505.05245 and arXiv:2007.11150), r²SCAN put the d states of Zn and Cd 1.6 to 3.2 eV too high.", "Energies are from the Fermi level, and states are counted down to −17 eV. A shell may have gaps between its marks, so its centre is a mean and needn't be a level. Weight in a distant band can pull a mark far out, and the centre too.", "Densities of states are of both spins, and are converged to about 5%, except beside narrow peaks and in dips. Those at the Fermi level are averaged over about 0.1 eV, so beside a steep edge they take in its tail."], "caution": "Some of these results are doubtful; see the notes after them.", "structure": {"cell": {"a": 4.824, "c": 6.6}, "sites": [["Zn", "1a", 0, 0, 0], ["Zn", "6k", 0.3325, 0, 0.3365], ["Al", "2c", "1/3", "2/3", 0]], "relaxed_in": "r²SCAN", "starting_structure": "a calculated one from the Alexandria database"}, "values": {"filled_shells": {"Zn 3d": {"electrons_per_atom": 10.0, "centre_eV": -7.9, "lower_mark_eV": -8.5, "upper_mark_eV": -7.4}, "Al 3p": {"electrons_per_atom": 3.0, "centre_eV": -4.49, "lower_mark_eV": -8.9, "upper_mark_eV": -1.0}}, "states_at_the_fermi_level_per_eV_per_atom": 0.27, "mean_states_per_eV_per_atom_in_ranges_from_the_fermi_level": {"−1.5 to 0 eV": 0.3, "−0.3 to 0 eV": 0.25, "0 to 0.3 eV": 0.26, "0 to 1.5 eV": 0.27}, "shares_at_the_fermi_level_percent": {"Al 3p": 23, "Zn 3d": 3, "the rest": 74}, "states_at_the_fermi_level_per_eV_per_atom_of_its_element": {"Zn 3d": 0.009, "Al 3p": 0.28}}, "ground_state": {"method": "r²SCAN", "program": "our DFT code", "energy_above_hull_meV_per_atom": 33, "magnetic_order": "none"}, "notes_on_the_results": {"notes": ["Within 1.5 eV of the Fermi level the density of states, per eV and atom and averaged over about 0.1 eV, is highest (0.34) at −0.85 eV. Within 1.5 eV of the Fermi level it is lowest (0.24) at −0.05 eV.", "The rest of the states lies in shells that aren't named, such as most elements' outer s, or in no orbital, as between the atoms. At the Fermi level it is so large that the named shells are a poor description. Most metals' empty p shells aren't projected on, so their neighbours' counts and shares take in part of that weight."]}, "run_times": {"this_property": ["Our DFT code, r²SCAN single point with density of states (9 atoms, 486 k-points, 2,560-point k-mesh for the density of states): 12 s on 16 vCPUs (AMD EPYC)."]}}